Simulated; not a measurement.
{"formula": "PbHCl3", "space_group": "P-1", "property": "band gap", "method": {"name": "HSE06, without phonons or spin–orbit coupling, but for the values that name the coupling", "program": "dft", "known_error": "In our tests on 56 compounds of Tl, Pb or Bi, HSE06 without spin–orbit coupling missed the measured gap by 0.5 eV on average, and was usually too wide."}, "notes": ["The change that spin–orbit coupling makes to the gap is from HSE06 made self-consistent with it.", "If this is a halide perovskite, its gap with the coupling is far too narrow: in our tests by 0.5 eV with germanium, and in static cubic cells by 1.1 to 2.1 with tin and 1.5 with lead.", "Coordinates of k are in the reciprocal axes of the conventional cell."], "values": {"band_gap_eV": 4.71, "gap_type": "indirect", "valence_top_at": "zone-boundary point k = (0.5, 0, 0)", "conduction_bottom_at": "zone-boundary point k = (0, 0, 0.5)", "least_direct_gap_eV": 4.93, "least_direct_gap_at": "zone-boundary point k = (0.5, 0, 0)", "band_gap_with_spin_orbit_eV": 4.07, "gap_type_with_spin_orbit": "indirect, but nearly direct", "least_direct_gap_with_spin_orbit_eV": 4.08}, "structure": {"cell": {"a": 5.646, "b": 7.113, "c": 7.052, "alpha": 69.74, "beta": 85.29, "gamma": 77.35}, "sites": [["Pb", "2i", 0.2093, 0.2045, 0.0324], ["H", "2i", 0.2693, 0.647, 0.3292], ["Cl", "2i", 0.0639, 0.4789, 0.2613], ["Cl", "2i", 0.2101, 0.9186, 0.8214], ["Cl", "2i", 0.4113, 0.7598, 0.3608]], "relaxed_in": "r²SCAN+rVV10", "starting_structure": "a calculated one from the Alexandria database"}, "ground_state": {"method": "r²SCAN+rVV10", "program": "dft", "energy_above_hull_meV_per_atom": 68, "band_gap_eV": 4.15, "band_gap_with_spin_orbit_eV": 3.5, "magnetic_order": "none"}, "run_times": {"this_property": ["HSE06 single point with band energies, 2 runs (10 atoms): 11 s (18 k-points, bands at 4 k-points) and 15 s (24 k-points, bands at 5 k-points) on 16 vCPUs (Intel Xeon).", "HSE06+SOC single point with band energies (10 atoms, 18 k-points, bands at 4 k-points): 67 s on 16 vCPUs (Intel Xeon).", "Together these used 25 vCPU-minutes."]}}